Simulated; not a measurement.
{"formula": "Bi6WO12", "space_group": "R-3", "property": "relaxed structure and formation energy", "method": {"name": "r²SCAN+rVV10", "program": "dft", "known_error": "On layered crystals in our tests, it missed measured formation enthalpies by 0.08 eV per atom and volumes by 1.9% on average. Its competing phases and elements may have used any of our builds. Put on one zero, their energies agreed within 0.13 meV per atom in nine of ten, but about one magnetic run in fifty ended in another state."}, "notes": ["A learned potential took the relaxation's first steps, and DFT finished it. No distortion of lower symmetry was looked for, except any that an order of spins or orbitals brings, so the crystal may be unstable against one.", "The values with spin–orbit coupling rest on a further run, with no atom moved. All the others leave it out. In our tests on four compounds of Pb, formation energies lay 0.12 eV per atom below measured enthalpies on average without the coupling, and 0.03 below with it.", "The hull is built from a list of measured and predicted phases of these elements, in the same method. Most of those were relaxed by a learned potential and then loosely by DFT, which in a few left the potential's cell as it was.", "In our tests the cohesive energies of 22 transition metals missed by 0.4 eV per atom on average, and a compound carries its elements' errors in proportion.", "Without spin–orbit coupling, which lowers free atoms of Tl, Pb, Bi and Po, the cohesive energy is too high.", "A label such as O1 counts that element's sites, in the structure's order.", "The formation energy is relative to rhombohedral Bi, bcc W and O₂ molecules.", "Our list of phases has no other structure of this formula, so none was compared.", "Without spin–orbit coupling, a wide gap in r²SCAN+rVV10 of an oxide of Bi is typically within about 10% of the measured edge of absorption.", "With spin–orbit coupling a gap in r²SCAN+rVV10 is usually too narrow, so it needn't be nearer the real one than the gap without."], "structure": {"cell": {"a": 10.357, "c": 9.315}, "sites": [["Bi", "18f", 0.0474, 0.2407, 0.6582], ["W", "3a", 0, 0, 0], ["O", "18f", 0.0423, 0.1704, 0.8835], ["O", "18f", 0.0398, 0.2012, 0.3869]], "relaxed_in": "r²SCAN+rVV10", "before_relaxation": {"source": "a calculated one from the Alexandria database", "space_group": "R-3", "cell": {"a": 10.45, "c": 9.486}, "sites": [["Bi", "18f", 0.0445, 0.2425, 0.6557], ["W", "3a", 0, 0, 0], ["O", "18f", 0.037, 0.1712, 0.8842], ["O", "18f", 0.0387, 0.2071, 0.3912]]}}, "values": {"formation_energy_eV_per_atom": -1.594, "energy_above_hull_meV_per_atom": 16, "cohesive_energy_eV_per_atom": 4.64, "band_gap_eV": 2.63, "gap_is_direct": false, "least_direct_gap_eV": 2.9, "density_g_per_cm3": 9.38, "volume_Å3_per_atom": 15.18, "magnetic_order": "none", "formation_energy_with_spin_orbit_eV_per_atom": -1.447, "band_gap_with_spin_orbit_eV": 2.1, "least_direct_gap_with_spin_orbit_eV": 2.46, "dimensions_of_bonding": 3, "is_polar": false, "nearest_neighbours_Å": {"W–O": 1.93, "Bi–O": 2.16}, "neighbours": {"Bi": "7 O (3 at 2.16 to 2.21 and 4 at 2.56 to 2.88 Å)", "W": "6 O at 1.93 Å [WO₆ octahedron]", "O1": "1 W at 1.93 Å and 3 Bi (1 at 2.21, 1 at 2.84 and 1 at 2.88 Å)", "O2": "4 Bi (2 at 2.16 to 2.17 and 2 at 2.56 to 2.65 Å, the nearest two 132° apart)"}, "shortest_distances_of_other_pairs_Å": {"Bi–Bi": 3.73, "Bi–W": 3.9}, "lowest_mixture_of_other_formulas": [{"formula": "Bi2O3", "space_group": "P2_1/c", "share_of_atoms": 0.526, "formation_energy_eV_per_atom": -1.346, "structure_is_from": "the Materials Project"}, {"formula": "Bi2WO6", "space_group": "Pca2_1", "share_of_atoms": 0.474, "formation_energy_eV_per_atom": -1.902, "structure_is_from": "the Materials Project"}], "energy_above_that_mixture_meV_per_atom": 16}, "notes_on_the_results": {"notes": ["Through its 7 O, Bi shares edges with 8 Bi and 1 W, and corners with 2 Bi and 1 W. Through its 6 O, W shares edges with 6 Bi, and corners with 6 Bi.", "The relaxed crystal is itself among the listed phases, one from Alexandria.", "No moments survive from a start with parallel spins.", "The band gap is indirect, from the zone-boundary point k = (0, 1, 0.5) to the zone-boundary point k = (0.5, 0, 0.5). The least direct gap lies at the zone-boundary point k = (0.5, 0.5, 0). Here k is in the reciprocal axes of the conventional cell."]}, "run_times": {"relaxation_and_ground_state": ["The learned potential PET-MAD, first guess at the structure, which DFT may not use (19 atoms): 14 s on 4 vCPUs (AMD EPYC).", "r²SCAN+rVV10 single point, 2 runs (19 atoms): 10 s (3×3×3 k-mesh) and 12 s (54 k-points, spin-polarised) on 4 vCPUs.", "r²SCAN+rVV10 relaxation (19 atoms, 54 k-points, 8 steps): 13 s on 16 vCPUs (Intel Xeon).", "r²SCAN+rVV10 relaxation (19 atoms, 162 k-points, 2 steps): 3 s on one H100 GPU.", "r²SCAN+rVV10 single point with band energies, 2 runs (19 atoms, 54 k-points): 21 s (bands at 47 k-points) and 21 s (bands at 40 k-points) on 4 vCPUs.", "r²SCAN+rVV10+SOC single point with band energies (19 atoms, 3×3×3 k-mesh, bands at 9 k-points): 21 s on 4 vCPUs (AMD EPYC 9R45).", "r²SCAN+rVV10+SOC single point with band energies (19 atoms, 3×3×3 k-mesh, with a search for the band edges over many further k-points): 11 s on 16 vCPUs (Intel Xeon).", "Together these used 13 vCPU-minutes and 3 s of an H100."]}}